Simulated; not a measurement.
{"formula": "K2Sn2S5", "space_group": "C2/c", "property": "an insulator's quasiparticle gap, as photoemission measures it", "method": {"name": "G₀W₀, starting from the crystal as relaxed in r²SCAN+rVV10", "program": "dft", "settings": {"start": "HSE06"}, "as_run": ["G₀W₀ from HSE06, by the DFT code, on the structure that r²SCAN+rVV10 relaxed in the DFT code, with the screening's full dependence on frequency and without spin–orbit coupling or phonons."], "by_quantity": ["band gap, least direct gap: G₀W₀ from HSE06"], "in_general": "One step of many-body perturbation theory corrects a starting functional's band edges for screened exchange and correlation. Excitons, phonons and spin–orbit coupling, which usually lower absorption edges, are left out. Started from r²SCAN it averaged 0.1 eV above 24 simple solids' measured gaps, and started from HSE06 0.3, scattering by 0.2. From r²SCAN, shallow filled d levels left gaps too narrow, by 1.4 eV in CuCl and 0.5 in ZnO, probably partly because our basis is incomplete. The DFT code calculates the quasiparticle levels. Our own scripts extrapolate them in plane waves and k-points, interpolate the corrections onto the crystal's denser bands, and for heavy atoms may estimate spin–orbit coupling from its effect in r²SCAN."}, "notes": ["G₀W₀ from HSE06, by the DFT code, on the structure that r²SCAN+rVV10 relaxed in the DFT code, with the screening's full dependence on frequency and without spin–orbit coupling or phonons."], "caution": "Some of these results are doubtful; see the notes after them.", "values": {"band_gap_by_G₀W₀_from_HSE06_in_eV": 3.02, "least_direct_gap_by_G₀W₀_from_HSE06_in_eV": 3.19, "excess_of_the_least_direct_gap_over_the_band_gap_by_G₀W₀_from_HSE06_in_eV": 0.17}, "structure": {"cell": {"a": 11.04, "b": 7.705, "c": 11.628, "beta": 108.19}, "sites": [["K", "8f", 0.2219, 0.1653, 0.3177], ["Sn", "8f", 0.0934, 0.3419, 0.9416], ["S", "4e", 0, 0.8236, 0.25], ["S", "8f", 0.02, 0.3677, 0.1191], ["S", "8f", 0.1965, 0.0476, 0.0396]], "relaxed_in": "r²SCAN+rVV10", "starting_structure": "a calculated one from the Materials Project"}, "notes_on_the_results": {"notes": ["Band gap by G₀W₀: 3.02 eV, indirect, from the zone-boundary point k = (1, 0, 0) to Γ. The least direct gap is 3.19 eV, at Γ. Here k is in the reciprocal axes of the conventional cell.", "In HSE06, G₀W₀'s two edge states lie 2.41 eV apart. With bare exact exchange in place of HSE06's exchange and correlation they would lie 8.0 eV apart, so screening takes back 5.0 eV. The quasiparticles' weights Z are 0.77 at the top and 0.81 at the bottom.", "Convergence: 15 k-points, with the screening and the empty bands cut off at 100 eV, give an unconverged 3.00 eV. Extrapolating the mesh, from 4 and 15 points, changes that by 0.00 eV. Extrapolating the basis, by runs with harder PAW files and cutoffs of up to 260 eV on a coarser mesh, from r²SCAN, and by a remainder that is fitted to higher cutoffs in small cells, changes it by +0.02 eV. An edge lies between the mesh's points, where the correction is interpolated. The numerical error is about ±0.05 eV, mostly from the basis.", "Spin–orbit coupling changes r²SCAN's gap by under 0.02 eV."], "on_the_method": {"caveats": ["An edge lies between the mesh's points, where the correction is interpolated. The numerical error is about ±0.05 eV, mostly from the basis."], "uncertainty_of_the_calculation": {"band gap": "0.05 eV"}}}, "run_times": {"this_calculation": ["G₀W₀@HSE06 quasiparticle energies with their ground state (18 atoms, 4 k-points, 1,143 bands, 100 eV screening cutoff): 72 s on 4 vCPUs (AMD EPYC).", "G₀W₀@HSE06 quasiparticle energies with their ground state (18 atoms, 15 k-points, 1,143 bands, 100 eV screening cutoff): 56 s on 16 vCPUs (AMD EPYC).", "G₀W₀@r²SCAN quasiparticle energies with their ground state, 2 runs (18 atoms, 2 k-points): 18 s (1,143 bands, 100 eV screening cutoff) and 37 s (1,240 bands, 105 eV screening cutoff) on 4 vCPUs (AMD EPYC).", "G₀W₀@r²SCAN quasiparticle energies with their ground state (18 atoms, 2 k-points, 2,353 bands, 165 eV screening cutoff): 29 s on 16 vCPUs (AMD EPYC).", "G₀W₀@r²SCAN quasiparticle energies with their ground state (18 atoms, 2 k-points, 4,564 bands, 260 eV screening cutoff): 72 s on 60 vCPUs (AMD EPYC).", "r²SCAN+rVV10 single point with band energies (18 atoms, 24 k-points, bands at 5 k-points): 8 s on 4 vCPUs (AMD EPYC).", "r²SCAN single point (18 atoms, 24 k-points): 9 s on 4 vCPUs (AMD EPYC).", "r²SCAN single point (18 atoms, 96 k-points): 6 s on 16 vCPUs (AMD EPYC).", "r²SCAN single point with band energies, 2 runs (18 atoms, 24 k-points): 8 s (bands at 18 k-points) and 9 s (bands at 51 k-points) on 16 vCPUs.", "r²SCAN single point with band energies (18 atoms, 24 k-points, bands at 1 k-point): 7 s on 4 vCPUs (AMD EPYC).", "r²SCAN+SOC single point with band energies (18 atoms, 24 k-points, with a search for the band edges over many further k-points): 18 s on 16 vCPUs (AMD EPYC).", "Together these used 1.9 vCPU-hours."]}}